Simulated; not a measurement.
{"formula": "IrTe2", "space_group": "P-1", "property": "plasma frequency and Fermi velocity", "method": {"name": "r²SCAN+rVV10", "program": "The DFT code and BoltzTraP2 26.3.1", "known_error": "In our tests on 28 metals, its plasma frequencies missed the measured ones by 13% in the median and were mostly too high, most of all in the magnets Fe and FeSn, at 1.7 and 2.6 times the measured."}, "notes": ["BoltzTraP2 interpolated the bands from 2382 irreducible k-points. The sums over the Fermi surface are at 300 K, without spin–orbit coupling. The plasma frequency is Drude's, unscreened. All electrons are taken to have one mean free path λ, which isn't calculated. Correlations that make electrons heavier are left out.", "The remaining notes are on the crystal's structure and ground state.", "A real form can lie above another if it is made at high pressure or temperature. DFT can also misrank two forms, as r²SCAN puts rutile above anatase, and hcp Co above bcc."], "structure": {"cell": {"a": 3.971, "b": 6.71, "c": 14.524, "alpha": 97.97, "beta": 92.49, "gamma": 106.97}, "sites": [["Ir", "1a", 0, 0, 0], ["Ir", "2i", 0.1409, 0.4299, 0.5885], ["Ir", "2i", 0.4262, 0.7881, 0.2036], ["Te", "2i", 0.0528, 0.0542, 0.1841], ["Te", "2i", 0.2009, 0.4761, 0.7766], ["Te", "2i", 0.218, 0.3027, 0.4117], ["Te", "2i", 0.3693, 0.7314, 0.0179], ["Te", "2i", 0.4815, 0.8397, 0.3872]], "relaxed_in": "r²SCAN+rVV10", "starting_structure": "a calculated one from the Materials Project"}, "values": {"plasma_frequency_eV": 3.3, "rms_fermi_velocity_1e5_m_per_s": 5.87, "resistivity_times_mean_free_path_1e-16_ohm_m2": 28.1, "lowest_plasma_frequency_eV": 1.8, "highest_plasma_frequency_eV": 4.42, "resistivity_times_mean_free_path_along_best_axis_1e-16_ohm_m2": 16.2, "resistivity_times_mean_free_path_along_worst_axis_1e-16_ohm_m2": 84.0}, "measured": ["Measured on IrTe2 (P-3m1): plasma energy 4.84 eV (single crystal, in the basal plane, 300 K, reflectance)."], "ground_state": {"method": "r²SCAN+rVV10", "program": "dft", "energy_above_hull_meV_per_atom": 32, "magnetic_order": "none"}, "notes_on_the_results": {"notes": ["The plasma frequency is 4.42 eV at 4° from a, 3.14 at 15° from b and 1.80 at 9° from the normal to the ab plane, with a root mean square of 3.30. On their own k-mesh, these sums have 0.29 states per eV and atom at the Fermi level.", "The resistivity times λ is 16.2 × 10⁻¹⁶ Ω m² at 4° from a, 30.1 at 16° from b and 84.0 at 10° from the normal to the ab plane, with a harmonic mean of 28.1.", "The remaining notes are on the crystal's structure and ground state.", "The crystal lies 32 meV per atom above another structure of this formula, one from the Materials Project in space group C2/m."]}, "run_times": {"this_property": ["r²SCAN+rVV10 single point with band energies, 9 runs (15 atoms, 144 k-points): from 28 s (bands at 110 k-points) to 2.4 min (bands at 842 k-points) on 16 vCPUs, summing to 11 min.", "BoltzTraP2, band interpolation and Boltzmann transport, 4 runs (15 atoms, 9 bands): from 3 s (110 irreducible k-points) to 31 s (2,382 irreducible k-points) on 4 vCPUs (AMD EPYC), summing to 44 s.", "Together these used 2.9 vCPU-hours."]}}